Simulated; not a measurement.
{"formula": "Ba(H2PO2)2", "space_group": "Ccce", "property": "Seebeck coefficient against doping and temperature", "of": {"carriers": "holes"}, "method": {"name": "Boltzmann equation at a constant relaxation time, on r²SCAN's bands with spin–orbit coupling and without rVV10", "program": "The DFT code and BoltzTraP2 26.3.1", "known_error": "In our only tests with gaps over 1 eV in r²SCAN, on three oxides and TiCoSb, whose gaps reach 2.2 eV, it fell short of all 14 measured coefficients, typically by a third."}, "notes": ["BoltzTraP2 interpolated the bands from 126 k-points that symmetry leaves distinct, and misses further points near the edges by about 1 meV.", "Each mass is that of one parabolic band with as many holes and the same conductivity or Seebeck coefficient.", "The values without an axis are for grains of all orientations side by side.", "While one sign of carrier conducts, the coefficient depends on how the relaxation time changes with energy, and not on its length. The second set of values has scattering in proportion to the density of states, which in doped crystals missed measurements by more, nearly always falling short, and sometimes had the wrong sign.", "The highest power factor is sought among the dopings of 10¹⁷ to 10²¹ per cm³ that give the coefficient the carriers' own sign, and leave the Fermi level within 0.5 eV of the gap.", "Doping only moves the Fermi level in the static crystal's bands, which is crude at 10²¹ per cm³. Phonon drag and polarons are left out, and whether the crystal can be so doped or so heated isn't calculated.", "The remaining notes are on the crystal's structure and ground state.", "The gap in r²SCAN+rVV10 is typically 20 to 30% too narrow, by our tests."], "values": {"net_doping_per_cm3": [1e+18, 1e+19, 1e+20, 1e+21], "seebeck_coefficient_microvolt_per_K": {"300 K": [614, 416, 221, 62], "600 K": [693, 495, 298, 119], "900 K": [742, 544, 346, 158]}, "seebeck_coefficient_with_scattering_by_density_of_states_microvolt_per_K": {"300 K": [579, 381, 187, 18], "600 K": [646, 447, 250, 61], "900 K": [689, 491, 293, 100]}, "seebeck_coefficient_by_axis_microvolt_per_K": {"a": {"300 K": [613, 415, 220, 66], "600 K": [696, 498, 302, 126], "900 K": [747, 548, 351, 163]}, "b": {"300 K": [609, 410, 215, 46], "600 K": [676, 477, 280, 92], "900 K": [719, 520, 323, 131]}, "c": {"300 K": [651, 452, 256, 88], "600 K": [731, 532, 335, 150], "900 K": [775, 576, 378, 186]}}, "conductivity_over_relaxation_time_1e18_per_ohm_m_s": {"300 K": [0.016, 0.16, 1.6, 12], "600 K": [0.013, 0.13, 1.2, 10], "900 K": [0.0097, 0.097, 0.95, 8.0]}, "conductivity_over_relaxation_time_by_axis_1e18_per_ohm_m_s": {"a": {"300 K": [0.028, 0.28, 2.8, 22], "600 K": [0.023, 0.23, 2.2, 18], "900 K": [0.018, 0.18, 1.7, 15]}, "b": {"300 K": [0.016, 0.16, 1.6, 11], "600 K": [0.012, 0.12, 1.1, 8.2], "900 K": [0.0082, 0.082, 0.79, 6.1]}, "c": {"300 K": [0.0034, 0.034, 0.35, 3.9], "600 K": [0.0036, 0.036, 0.36, 3.6], "900 K": [0.0032, 0.032, 0.32, 3.0]}}, "fermi_level_below_the_valence_band_top_eV": {"300 K": [-0.13, -0.07, 0.0, 0.12], "600 K": [-0.31, -0.19, -0.06, 0.09], "900 K": [-0.52, -0.34, -0.16, 0.05]}, "conductivity_mass_in_electron_masses": {"300 K": [1.8, 1.8, 1.8, 2.3], "600 K": [2.2, 2.2, 2.3, 2.8], "900 K": [2.9, 2.9, 3.0, 3.5]}, "seebeck_mass_in_electron_masses": {"300 K": [2.6, 2.5, 2.5, 2.1], "600 K": [2.4, 2.4, 2.3, 2.2], "900 K": [2.3, 2.3, 2.3, 2.2]}, "highest_power_factor_over_relaxation_time_1e10_W_per_m_K2_s": {"300 K": 8.4, "600 K": 16, "900 K": 20}, "doping_at_that_power_factor_per_cm3": {"300 K": 2e+20, "600 K": 5e+20, "900 K": 7e+20}, "seebeck_coefficient_at_that_power_factor_microvolt_per_K": {"300 K": 163, "600 K": 171, "900 K": 182}, "gap_of_these_bands_eV": 5.57}, "structure": {"origin_choice": 2, "cell": {"a": 6.259, "b": 15.062, "c": 6.125}, "sites": [["Ba", "4a", 0, 0.25, 0.25], ["H", "16i", 0.1208, 0.0436, 0.6195], ["P", "8f", 0, 0.6021, 0.25], ["O", "16i", 0.1497, 0.1543, 0.896]], "relaxed_in": "r²SCAN+rVV10", "starting_structure": "a measured one from the Crystallography Open Database"}, "ground_state": {"method": "r²SCAN+rVV10", "program": "dft", "energy_above_hull_meV_per_atom": 53, "magnetic_order": "none"}, "notes_on_the_results": {"notes": ["The bands have a gap of 5.57 eV, against a gap of 5.57 eV without spin–orbit coupling. Without spin–orbit coupling the ground state has a narrower gap, of 5.47 eV, but these bands' own was kept.", "Within 0.3 eV of their top, the valence bands have maxima at Γ (one valley) and at the zone-boundary point k = (0, 1, 0) (one valley, 0.24 eV lower). Here k is in the reciprocal axes of the conventional cell. Valleys with a barrier of under 15 meV between them count as one."]}, "run_times": {"this_property": ["r²SCAN single point, 2 runs (22 atoms): 8 s (36 k-points) and 17 s (144 k-points) on 4 vCPUs (AMD EPYC).", "r²SCAN single point with band energies (22 atoms, 36 k-points, bands at 63 k-points): 9 s on 16 vCPUs (AMD EPYC).", "r²SCAN single point with band energies (22 atoms, 36 k-points, bands at 11 k-points): 10 s on 4 vCPUs (AMD EPYC).", "r²SCAN+SOC single point with band energies, 3 runs (22 atoms, 36 k-points): from 33 s (bands at 36 k-points) to 92 s (bands at 118 k-points) on 16 vCPUs, summing to 2.7 min.", "BoltzTraP2, band interpolation and Boltzmann transport (22 atoms, 15 bands, 126 irreducible k-points): 4 s on 4 vCPUs (AMD EPYC).", "BoltzTraP2, band interpolation and search for valleys (22 atoms, 15 bands, 126 irreducible k-points): 2 s on 4 vCPUs (AMD EPYC).", "Together these used 49 vCPU-minutes."]}}